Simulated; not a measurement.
{"formula": "LaBi", "space_group": "Fm-3m", "property": "plasma frequency and Fermi velocity", "method": {"name": "r²SCAN+rVV10", "program": "The DFT code and BoltzTraP2 26.3.1", "known_error": "In our tests on 28 metals, its plasma frequencies missed the measured ones by 13% in the median and were mostly too high, most of all in the magnets Fe and FeSn, at 1.7 and 2.6 times the measured."}, "notes": ["BoltzTraP2 interpolated the bands from 256 irreducible k-points. The sums over the Fermi surface are at 300 K, without spin–orbit coupling. The plasma frequency is Drude's, unscreened. All electrons are taken to have one mean free path λ, which isn't calculated. Correlations that make electrons heavier are left out."], "caution": "Some of these results are doubtful; see the notes after them.", "structure": {"cell": {"a": 6.626}, "sites": [["La", "4a", 0, 0, 0], ["Bi", "4b", 0.5, 0.5, 0.5]], "relaxed_in": "r²SCAN+rVV10", "starting_structure": "a calculated one from the Materials Project"}, "values": {"plasma_frequency_eV": 1.03, "rms_fermi_velocity_1e5_m_per_s": 4.28, "resistivity_times_mean_free_path_1e-16_ohm_m2": 209}, "ground_state": {"method": "r²SCAN+rVV10", "program": "dft", "energy_above_hull_meV_per_atom": 0, "magnetic_order": "none"}, "notes_on_the_results": {"notes": ["In this method it has few carriers, whose number rests on a slight overlap of the bands, so these figures are only rough.", "The remaining notes are on the crystal's structure and ground state.", "Spin–orbit coupling takes the ground state's density of states at the Fermi level from 0.08 to 0.16 per eV per atom."]}, "run_times": {"this_property": ["r²SCAN+rVV10 single point with band energies, 5 runs (2 atoms, 9×9×9 k-mesh): from 2 s (bands at 45 k-points) to 11 s (bands at 256 k-points) on 4 vCPUs, summing to 26 s.", "BoltzTraP2, band interpolation and Boltzmann transport, 3 runs (2 atoms, 4 bands): from 5 s (45 irreducible k-points) to 6 s (104 irreducible k-points) on 4 vCPUs (Intel Xeon), summing to 16 s.", "Together these used 2.8 vCPU-minutes."]}}